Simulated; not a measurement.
{"material": "β-In₀.₅Ga₁.₅O₃/β-Al₀.₂₅In₀.₅Ga₁.₂₅O₃ on β-Al₀.₂₅In₀.₅Ga₁.₂₅O₃(010)", "family": "junctions of β-Ga₂O₃'s alloys", "design": {"substrate": "beta-Al0.25In0.5Ga1.25O3", "face": "010", "first": "beta-In0.5Ga1.5O3", "second": "beta-Al0.25In0.5Ga1.25O3"}, "junction": "β-In₀.₅Ga₁.₅O₃/β-Al₀.₂₅In₀.₅Ga₁.₂₅O₃ on β-Al₀.₂₅In₀.₅Ga₁.₂₅O₃(010)", "structure": "β-gallia", "substrate": "β-Al₀.₂₅In₀.₅Ga₁.₂₅O₃", "face": "(010)", "method": {"program": "dft", "version": "0.2.0 for most permittivities and relaxations of superlattices", "settings": "PAW at 520 eV. Each layer is relaxed in r²SCAN as a strained bulk crystal. Its band edges are those of a dielectric-dependent hybrid, which is PBE0 with its share of exact exchange set once to the inverse of the layer's electronic permittivity in r²SCAN. r²SCAN adds the shifts from a finer k-mesh and from spin–orbit coupling. The potentials at the atoms of an r²SCAN superlattice line up the two layers, whose middles are held while the interfaces relax, and the barriers are the mean of its two interfaces'."}, "check_against_measurements": {"summary": "The barrier for electrons was compared with 10 measured junctions of β-(Al,Ga)₂O₃ on β-Ga₂O₃ (Bhuiyan et al., 2020, 2021 and 2023; Wakabayashi et al., 2018), each a valence offset from photoemission plus measured gaps, with up to 52% Al, which was rounded to eighths. Its mean error was 0.07 eV in a value and 0.12 eV in a change between two junctions, but nine of the ten come from one laboratory and are uncertain by 0.15 to 0.2 eV, and four are on (100), which isn't offered here since its calculated value depends by up to 0.2 eV on where the alloy's cell is cut. The barrier for holes, on which the type of alignment rests, failed its check, and the face's effect, alloys with In or more Al, other substrates and the gaps are unchecked.", "properties": {"barrier for electrons": {"bar": "met", "least_change_taken_as_resolved": "0.2 eV"}}, "failed": {"barrier for holes": "an error in a change of 0.133 eV, against a bar of 0.06 and 0.125 for predicting no change"}}, "warnings": "An alloy is one small ordered cell, the interfaces are undoped, and the atoms don't vibrate. Whether a layer could be grown, or would relax its strain, separate or take another structure, is untested.", "definitions": "The barrier for electrons is the second layer's conduction edge less the first's, and that for holes is the first's valence edge less the second's. Of the four methods, the last is the result, and the only one that the check against measurements speaks of. The substrate only sets the lattice in the plane. Strain is positive under tension, against a lattice that in an alloy is interpolated linearly between calculated ones.", "barriers_from_the_first_layer_into_the_second_eV": {"r²SCAN": {"electrons": 0.181, "holes": -0.114}, "HSE06": {"electrons": 0.163, "holes": -0.118}, "dielectric-dependent hybrid": {"electrons": 0.193, "holes": -0.065}, "that hybrid with spin–orbit coupling": {"electrons": 0.193, "holes": -0.065}}, "calculated_alignment": "between straddling and staggered, as one barrier is under 0.1 eV", "layers": [{"material": "β-In₀.₅Ga₁.₅O₃", "is_an_ordered_model_of_an_alloy": true, "strains_along_the_cell_vectors_in_the_plane_percent": [-0.41, -0.44], "principal_strains_in_the_plane_percent": [-0.46, -0.4], "strain_along_the_growth_percent": 0.44, "mean_bonds_A": {"In–O": 2.146, "Ga–O": 2.026, "Ga–O in tetrahedra": 1.849}, "electronic_permittivity_r2scan": 3.84, "share_of_exact_exchange": 0.26, "orbitals_of_the_edges_r2scan": {"valence": {"O 2p": 0.986, "Ga 3d": 0.011}, "conduction": {"O 2s": 0.297, "O 2p": 0.025, "In 5s": 0.192, "Ga 4s": 0.473, "Ga 4p": 0.01}}, "gap_eV": {"r²SCAN": 2.494, "HSE06": 3.605, "dielectric-dependent hybrid": 4.415, "that hybrid with spin–orbit coupling": 4.416}, "structure_before_relaxing_A": {"symbols": ["O", "O", "O", "O", "O", "O", "O", "O", "O", "O", "O", "O", "In", "In", "Ga", "Ga", "Ga", "Ga", "Ga", "Ga"], "cell": [[5.89, 0.0, 0.0], [-2.797629, 12.246515, 0.0], [0.0, 0.0, 3.141125]], "positions": [[0.186291, 2.020675, 0.0], [2.83208, 2.118647, 0.0], [0.126106, 6.074271, 0.0], [2.966265, 6.172243, 0.0], [0.260291, 10.127868, 0.0], [2.90608, 10.22584, 0.0], [4.365079, 0.048986, 1.570563], [1.659105, 4.00461, 1.570563], [4.304894, 4.102582, 1.570563], [-1.212523, 8.143932, 1.570563], [1.433266, 8.241904, 1.570563], [-1.272708, 12.197528, 1.570563], [3.089346, 4.163815, 0.0], [0.003025, 8.0827, 0.0], [1.401839, 1.959442, 1.570563], [1.690532, 10.287072, 1.570563], [4.430763, 1.102186, 0.0], [-1.338392, 11.144328, 0.0], [0.060422, 5.021071, 1.570563], [3.031949, 7.225444, 1.570563]]}, "structure_after_relaxing_A": {"symbols": ["O", "O", "O", "O", "O", "O", "O", "O", "O", "O", "O", "O", "In", "In", "Ga", "Ga", "Ga", "Ga", "Ga", "Ga"], "cell": [[5.89, 0.0, 0.0], [-2.797629, 12.246515, 0.0], [0.0, 0.0, 3.146701]], "positions": [[0.166758, 1.887209, -0.0], [2.775662, 1.96871, -0.0], [0.141034, 5.945367, 0.0], [2.951338, 6.301147, -0.0], [0.316709, 10.277805, 0.0], [2.925613, 10.359306, 0.0], [4.3852, 0.079019, 1.573351], [1.543088, 3.864886, 1.573351], [4.390785, 4.045881, 1.573351], [-1.298414, 8.200633, 1.573351], [1.549283, 8.381629, 1.573351], [-1.292828, 12.167495, 1.573351], [3.027278, 4.14167, 0.0], [0.065094, 8.104844, -0.0], [1.343463, 1.834389, 1.573351], [1.748908, 10.412126, 1.573351], [4.40672, 1.050062, -0.0], [-1.314348, 11.196452, 0.0], [0.052417, 4.964476, 1.573351], [3.039954, 7.282038, 1.573351]]}}, {"material": "β-Al₀.₂₅In₀.₅Ga₁.₂₅O₃", "is_an_ordered_model_of_an_alloy": true, "strains_along_the_cell_vectors_in_the_plane_percent": [0.0, 0.0], "principal_strains_in_the_plane_percent": [0.0, 0.0], "strain_along_the_growth_percent": 0.04, "mean_bonds_A": {"In–O": 2.146, "Al–O": 1.976, "Ga–O": 2.026, "Ga–O in tetrahedra": 1.85}, "electronic_permittivity_r2scan": 3.74, "share_of_exact_exchange": 0.268, "orbitals_of_the_edges_r2scan": {"valence": {"O 2p": 0.985, "Ga 3d": 0.01}, "conduction": {"O 2s": 0.289, "O 2p": 0.053, "In 5s": 0.212, "In 5p": 0.006, "Al 3s": 0.041, "Ga 4s": 0.389, "Ga 4p": 0.01}}, "gap_eV": {"r²SCAN": 2.561, "HSE06": 3.65, "dielectric-dependent hybrid": 4.542, "that hybrid with spin–orbit coupling": 4.544}, "structure_before_relaxing_A": {"symbols": ["O", "O", "O", "O", "O", "O", "O", "O", "O", "O", "O", "O", "In", "In", "Al", "Ga", "Ga", "Ga", "Ga", "Ga"], "cell": [[5.89, 0.0, 0.0], [-2.797629, 12.246515, 0.0], [0.0, 0.0, 3.117]], "positions": [[0.186291, 2.020675, 0.0], [2.83208, 2.118647, 0.0], [0.126106, 6.074271, 0.0], [2.966265, 6.172243, 0.0], [0.260291, 10.127868, 0.0], [2.90608, 10.22584, 0.0], [4.365079, 0.048986, 1.5585], [1.659105, 4.00461, 1.5585], [4.304894, 4.102582, 1.5585], [-1.212523, 8.143932, 1.5585], [1.433266, 8.241904, 1.5585], [-1.272708, 12.197528, 1.5585], [3.089346, 4.163815, 0.0], [0.003025, 8.0827, 0.0], [1.401839, 1.959442, 1.5585], [1.690532, 10.287072, 1.5585], [4.430763, 1.102186, 0.0], [-1.338392, 11.144328, 0.0], [0.060422, 5.021071, 1.5585], [3.031949, 7.225444, 1.5585]]}, "structure_after_relaxing_A": {"symbols": ["O", "O", "O", "O", "O", "O", "O", "O", "O", "O", "O", "O", "In", "In", "Al", "Ga", "Ga", "Ga", "Ga", "Ga"], "cell": [[5.89, 0.0, 0.0], [-2.797629, 12.246515, 0.0], [0.0, 0.0, 3.118281]], "positions": [[0.222554, 1.865624, 0.0], [2.74783, 1.955295, 0.0], [0.143786, 5.927809, 0.0], [2.940529, 6.276288, 0.0], [0.312758, 10.292997, 0.0], [2.94076, 10.384561, 0.0], [4.38672, 0.103459, 1.559141], [1.512408, 3.790948, 1.559141], [4.3818, 4.0089, 1.559141], [-1.303965, 8.187163, 1.559141], [1.555151, 8.38799, 1.559141], [-1.289219, 12.237508, 1.559141], [3.003253, 4.121975, 0.0], [0.067215, 8.108132, 0.0], [1.352322, 1.832465, 1.559141], [1.752285, 10.439205, 1.559141], [4.425191, 1.093749, 0.0], [-1.305986, 11.246232, 0.0], [0.044486, 4.929905, 1.559141], [3.033834, 7.274939, 1.559141]]}}], "superlattice": {"thicknesses_A": {"β-Al₀.₂₅In₀.₅Ga₁.₂₅O₃": 10.9, "β-In₀.₅Ga₁.₅O₃": 11.0}, "atoms_held": [2, 5, 9, 12, 16, 19, 22, 25, 29, 32, 36, 39, 44, 47, 50, 53, 58, 61, 64, 67, 71, 74, 78, 81, 85, 88, 93, 96, 100, 103, 107, 110, 113, 116, 121, 124, 127, 130, 135, 138], "structure_before_relaxing_A": {"symbols": ["O", "O", "O", "O", "O", "O", "O", "O", "O", "O", "O", "O", "O", "O", "O", "O", "O", "O", "O", "O", "O", "O", "O", "O", "O", "O", "O", "O", "O", "O", "O", "O", "O", "O", "O", "O", "O", "O", "O", "O", "O", "O", "In", "In", "In", "In", "In", "In", "In", "Al", "Al", "Al", "Ga", "Ga", "Ga", "Ga", "Ga", "Ga", "Ga", "Ga", "Ga", "Ga", "Ga", "Ga", "Ga", "Ga", "Ga", "Ga", "Ga", "Ga", "O", "O", "O", "O", "O", "O", "O", "O", "O", "O", "O", "O", "O", "O", "O", "O", "O", "O", "O", "O", "O", "O", "O", "O", "O", "O", "O", "O", "O", "O", "O", "O", "O", "O", "O", "O", "O", "O", "O", "O", "O", "O", "In", "In", "In", "In", "In", "In", "In", "Ga", "Ga", "Ga", "Ga", "Ga", "Ga", "Ga", "Ga", "Ga", "Ga", "Ga", "Ga", "Ga", "Ga", "Ga", "Ga", "Ga", "Ga", "Ga", "Ga", "Ga"], "cell": [[5.89, 0.0, 0.0], [-2.797629, 12.246515, 0.0], [0.0, 0.0, 21.927437]], "positions": [[0.222554, 1.865624, -0.0], [0.222554, 1.865624, 3.118281], [0.222554, 1.865624, 6.236562], [0.222554, 1.865624, 9.354843], [2.74783, 1.955295, 3.118281], [2.74783, 1.955295, 6.236562], [2.74783, 1.955295, 9.354843], [0.143786, 5.927809, -0.0], [0.143786, 5.927809, 3.118281], [0.143786, 5.927809, 6.236562], [0.143786, 5.927809, 9.354843], [2.940529, 6.276288, 3.118281], [2.940529, 6.276288, 6.236562], [2.940529, 6.276288, 9.354843], [0.312758, 10.292997, -0.0], [0.312758, 10.292997, 3.118281], [0.312758, 10.292997, 6.236562], [0.312758, 10.292997, 9.354843], [2.94076, 10.384561, 3.118281], [2.94076, 10.384561, 6.236562], [2.94076, 10.384561, 9.354843], [4.38672, 0.103459, 1.559141], [4.38672, 0.103459, 4.677422], [4.38672, 0.103459, 7.795703], [1.512408, 3.790948, 1.559141], [1.512408, 3.790948, 4.677422], [1.512408, 3.790948, 7.795703], [1.512408, 3.790948, 10.913984], [4.3818, 4.0089, 1.559141], [4.3818, 4.0089, 4.677422], [4.3818, 4.0089, 7.795703], [-1.303965, 8.187163, 1.559141], [-1.303965, 8.187163, 4.677422], [-1.303965, 8.187163, 7.795703], [-1.303965, 8.187163, 10.913984], [1.555151, 8.38799, 1.559141], [1.555151, 8.38799, 4.677422], [1.555151, 8.38799, 7.795703], [-1.289219, 12.237508, 1.559141], [-1.289219, 12.237508, 4.677422], [-1.289219, 12.237508, 7.795703], [-1.289219, 12.237508, 10.913984], [3.003253, 4.121975, -0.0], [3.003253, 4.121975, 3.118281], [3.003253, 4.121975, 6.236562], [3.003253, 4.121975, 9.354843], [0.067215, 8.108132, 3.118281], [0.067215, 8.108132, 6.236562], [0.067215, 8.108132, 9.354843], [1.352322, 1.832465, 1.559141], [1.352322, 1.832465, 4.677422], [1.352322, 1.832465, 7.795703], [1.752285, 10.439205, 1.559141], [1.752285, 10.439205, 4.677422], [1.752285, 10.439205, 7.795703], [1.752285, 10.439205, 10.913984], [4.425191, 1.093749, -0.0], [4.425191, 1.093749, 3.118281], [4.425191, 1.093749, 6.236562], [4.425191, 1.093749, 9.354843], [-1.305986, 11.246232, 3.118281], [-1.305986, 11.246232, 6.236562], [-1.305986, 11.246232, 9.354843], [0.044486, 4.929905, 1.559141], [0.044486, 4.929905, 4.677422], [0.044486, 4.929905, 7.795703], [3.033834, 7.274939, 1.559141], [3.033834, 7.274939, 4.677422], [3.033834, 7.274939, 7.795703], [3.033834, 7.274939, 10.913984], [0.166758, 1.887209, 12.487334], [0.166758, 1.887209, 15.634035], [0.166758, 1.887209, 18.780736], [2.775662, 1.96871, 12.487334], [2.775662, 1.96871, 15.634035], [2.775662, 1.96871, 18.780736], [2.775662, 1.96871, -0.0], [0.141034, 5.945367, 12.487334], [0.141034, 5.945367, 15.634035], [0.141034, 5.945367, 18.780736], [2.951338, 6.301147, 12.487334], [2.951338, 6.301147, 15.634035], [2.951338, 6.301147, 18.780736], [2.951338, 6.301147, -0.0], [0.316709, 10.277805, 12.487334], [0.316709, 10.277805, 15.634035], [0.316709, 10.277805, 18.780736], [2.925613, 10.359306, 12.487334], [2.925613, 10.359306, 15.634035], [2.925613, 10.359306, 18.780736], [2.925613, 10.359306, -0.0], [4.3852, 0.079019, 10.913984], [4.3852, 0.079019, 14.060685], [4.3852, 0.079019, 17.207386], [4.3852, 0.079019, 20.354087], [1.543088, 3.864886, 14.060685], [1.543088, 3.864886, 17.207386], [1.543088, 3.864886, 20.354087], [4.390785, 4.045881, 10.913984], [4.390785, 4.045881, 14.060685], [4.390785, 4.045881, 17.207386], [4.390785, 4.045881, 20.354087], [-1.298414, 8.200633, 14.060685], [-1.298414, 8.200633, 17.207386], [-1.298414, 8.200633, 20.354087], [1.549283, 8.381629, 10.913984], [1.549283, 8.381629, 14.060685], [1.549283, 8.381629, 17.207386], [1.549283, 8.381629, 20.354087], [-1.292828, 12.167495, 14.060685], [-1.292828, 12.167495, 17.207386], [-1.292828, 12.167495, 20.354087], [3.027278, 4.14167, 12.487334], [3.027278, 4.14167, 15.634035], [3.027278, 4.14167, 18.780736], [0.065094, 8.104844, 12.487334], [0.065094, 8.104844, 15.634035], [0.065094, 8.104844, 18.780736], [0.065094, 8.104844, -0.0], [1.343463, 1.834389, 10.913984], [1.343463, 1.834389, 14.060685], [1.343463, 1.834389, 17.207386], [1.343463, 1.834389, 20.354087], [1.748908, 10.412126, 14.060685], [1.748908, 10.412126, 17.207386], [1.748908, 10.412126, 20.354087], [4.40672, 1.050062, 12.487334], [4.40672, 1.050062, 15.634035], [4.40672, 1.050062, 18.780736], [-1.314348, 11.196452, 12.487334], [-1.314348, 11.196452, 15.634035], [-1.314348, 11.196452, 18.780736], [-1.314348, 11.196452, -0.0], [0.052417, 4.964476, 10.913984], [0.052417, 4.964476, 14.060685], [0.052417, 4.964476, 17.207386], [0.052417, 4.964476, 20.354087], [3.039954, 7.282038, 14.060685], [3.039954, 7.282038, 17.207386], [3.039954, 7.282038, 20.354087]]}, "structure_after_relaxing_A": {"symbols": ["O", "O", "O", "O", "O", "O", "O", "O", "O", "O", "O", "O", "O", "O", "O", "O", "O", "O", "O", "O", "O", "O", "O", "O", "O", "O", "O", "O", "O", "O", "O", "O", "O", "O", "O", "O", "O", "O", "O", "O", "O", "O", "In", "In", "In", "In", "In", "In", "In", "Al", "Al", "Al", "Ga", "Ga", "Ga", "Ga", "Ga", "Ga", "Ga", "Ga", "Ga", "Ga", "Ga", "Ga", "Ga", "Ga", "Ga", "Ga", "Ga", "Ga", "O", "O", "O", "O", "O", "O", "O", "O", "O", "O", "O", "O", "O", "O", "O", "O", "O", "O", "O", "O", "O", "O", "O", "O", "O", "O", "O", "O", "O", "O", "O", "O", "O", "O", "O", "O", "O", "O", "O", "O", "O", "O", "In", "In", "In", "In", "In", "In", "In", "Ga", "Ga", "Ga", "Ga", "Ga", "Ga", "Ga", "Ga", "Ga", "Ga", "Ga", "Ga", "Ga", "Ga", "Ga", "Ga", "Ga", "Ga", "Ga", "Ga", "Ga"], "cell": [[5.89, 0.0, 0.0], [-2.797629, 12.246515, 0.0], [0.0, 0.0, 21.927437]], "positions": [[0.197313, 1.875201, 0.054267], [0.224885, 1.86245, 3.12282], [0.222554, 1.865624, 6.236562], [0.191487, 1.877309, 9.295894], [2.749192, 1.955389, 3.118], [2.74783, 1.955295, 6.236562], [2.756669, 1.963067, 9.302464], [0.144362, 5.936692, -0.005965], [0.147023, 5.928773, 3.1181], [0.143786, 5.927809, 6.236562], [0.140309, 5.936753, 9.356648], [2.943832, 6.282949, 3.113191], [2.940529, 6.276288, 6.236562], [2.94643, 6.287412, 9.364507], [0.315249, 10.285854, -0.004659], [0.312114, 10.288069, 3.120095], [0.312758, 10.292997, 6.236562], [0.312859, 10.286408, 9.355623], [2.94161, 10.379585, 3.119724], [2.94076, 10.384561, 6.236562], [2.932227, 10.374515, 9.354888], [4.38365, 0.087448, 1.565991], [4.38672, 0.103459, 4.677422], [4.38017, 0.089472, 7.786452], [1.518059, 3.799581, 1.557727], [1.512408, 3.790948, 4.677422], [1.515985, 3.79962, 7.795067], [1.53409, 3.855432, 10.924822], [4.381312, 4.028852, 1.558138], [4.3818, 4.0089, 4.677422], [4.380995, 4.023854, 7.794447], [-1.301336, 8.193433, 1.551279], [-1.303965, 8.187163, 4.677422], [-1.303659, 8.190887, 7.798041], [-1.302199, 8.195849, 10.928849], [1.553724, 8.38516, 1.554421], [1.555151, 8.38799, 4.677422], [1.553814, 8.384791, 7.797062], [-1.289551, 12.22884, 1.555911], [-1.289219, 12.237508, 4.677422], [-1.291432, 12.232258, 7.797864], [-1.29316, 12.180248, 10.926419], [3.015629, 4.132319, -0.009534], [3.004033, 4.129007, 3.116968], [3.003253, 4.121975, 6.236562], [3.012487, 4.132074, 9.358715], [0.065816, 8.105512, 3.115531], [0.067215, 8.108132, 6.236562], [0.063975, 8.107688, 9.36164], [1.366225, 1.831974, 1.577874], [1.352322, 1.832465, 4.677422], [1.361762, 1.83394, 7.777677], [1.751833, 10.426418, 1.560957], [1.752285, 10.439205, 4.677422], [1.749814, 10.429352, 7.791119], [1.747988, 10.429212, 10.918083], [4.416648, 1.073794, 0.007194], [4.427147, 1.089883, 3.117385], [4.425191, 1.093749, 6.236562], [4.411856, 1.076522, 9.3425], [-1.305746, 11.242341, 3.11932], [-1.305986, 11.246232, 6.236562], [-1.311454, 11.224435, 9.346023], [0.050524, 4.935323, 1.554111], [0.044486, 4.929905, 4.677422], [0.048131, 4.933804, 7.798394], [3.037614, 7.278564, 1.550082], [3.033834, 7.274939, 4.677422], [3.035584, 7.275013, 7.798061], [3.035308, 7.281168, 10.928824], [0.162575, 1.893024, 12.488889], [0.166758, 1.887209, 15.634035], [0.166366, 1.888724, 18.78484], [2.771023, 1.970315, 12.49604], [2.775662, 1.96871, 15.634035], [2.774981, 1.968924, 18.780386], [2.762853, 1.96236, 0.047465], [0.135621, 5.944764, 12.49318], [0.141034, 5.945367, 15.634035], [0.137554, 5.945574, 18.779987], [2.949253, 6.295292, 12.496929], [2.951338, 6.301147, 15.634035], [2.94909, 6.295335, 18.776035], [2.948248, 6.289624, -0.016211], [0.316731, 10.283084, 12.489541], [0.316709, 10.277805, 15.634035], [0.317619, 10.282364, 18.782201], [2.923722, 10.365584, 12.489653], [2.925613, 10.359306, 15.634035], [2.924472, 10.365467, 18.781997], [2.933401, 10.372232, -0.004463], [4.385761, 0.098796, 10.913969], [4.384532, 0.080198, 14.062154], [4.3852, 0.079019, 17.207386], [4.390268, 0.096311, 20.361632], [1.541688, 3.866299, 14.064934], [1.543088, 3.864886, 17.207386], [1.537718, 3.856957, 20.350911], [4.390331, 4.022072, 10.921722], [4.39185, 4.041939, 14.064233], [4.390785, 4.045881, 17.207386], [4.391869, 4.02889, 20.353437], [-1.299607, 8.203202, 14.063526], [-1.298414, 8.200633, 17.207386], [-1.299799, 8.196077, 20.3461], [1.550415, 8.385368, 10.924167], [1.550703, 8.38336, 14.063282], [1.549283, 8.381629, 17.207386], [1.552166, 8.385738, 20.349655], [-1.294703, 12.168374, 14.06379], [-1.292828, 12.167495, 17.207386], [-1.28985, 12.175957, 20.350798], [3.025439, 4.13569, 12.494743], [3.027278, 4.14167, 15.634035], [3.027125, 4.134752, 18.779143], [0.067192, 8.108093, 12.494327], [0.065094, 8.104844, 15.634035], [0.06705, 8.108361, 18.777973], [0.066543, 8.106396, -0.01267], [1.325327, 1.837783, 10.902769], [1.342189, 1.834635, 14.058344], [1.343463, 1.834389, 17.207386], [1.32938, 1.834448, 20.371273], [1.749054, 10.415887, 14.063041], [1.748908, 10.412126, 17.207386], [1.751129, 10.426568, 20.355827], [4.402723, 1.058334, 12.493209], [4.40672, 1.050062, 15.634035], [4.40547, 1.05323, 18.780028], [-1.315206, 11.199943, 12.491039], [-1.314348, 11.196452, 15.634035], [-1.314244, 11.200793, 18.781884], [-1.309543, 11.221395, 0.005482], [0.043205, 4.95795, 10.92709], [0.050901, 4.961974, 14.064349], [0.052417, 4.964476, 17.207386], [0.047422, 4.959975, 20.348285], [3.040342, 7.282837, 14.064502], [3.039954, 7.282038, 17.207386], [3.037875, 7.280372, 20.344749]]}}, "run_times": ["r²SCAN relaxation of a strained layer in the DFT code, 2 runs (20 atoms): 20 to 47 s each on 16 vCPUs (AMD EPYC).", "r²SCAN bands and permittivity of a strained layer in the DFT code, 2 runs (20 atoms): 114 to 134 s each on 16 vCPUs (AMD EPYC, Intel Xeon).", "r²SCAN, HSE06, dielectric-dependent hybrid and spin–orbit levels of a strained layer in the DFT code, 2 runs (20 atoms): 89 to 134 s each on 16 vCPUs (AMD EPYC).", "r²SCAN relaxation of the superlattice (140 atoms): 126 s on 16 vCPUs (AMD EPYC)."]}